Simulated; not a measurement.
{"formula": "NaCa3IrO6", "space_group": "R-3c", "property": "magnetic ordering temperature, exchange couplings and magnons", "method": {"name": "r²SCAN linear response, with a classical Monte Carlo", "program": "The DFT code and UppASD 6.0.2"}, "notes": ["These values belong to the calculated collinear order, which may well not be the real one, and another order would have others.", "The spins are turned slightly, with all the electrons free to relax, and the energy is mapped on E = −Σ J e·e over pairs of unit vectors, so a positive J favours parallel spins.", "The model leaves out anisotropy, which can hold a collinear order against a small gain.", "The Curie–Weiss temperature is much rougher than an ordering temperature, and can have the wrong sign where couplings compete.", "A coupling's neighbours are the number of such pairs that an atom of its first site has, on average.", "With the same couplings, quantum spins S would have mean-field and Curie–Weiss temperatures (S + 1)/S times as large as these classical ones.", "The values leave out spin–orbit coupling.", "The remaining notes are on the crystal's structure and ground state.", "The magnetic orders were compared without spin–orbit coupling, which is strong on Ir, and can change which is lowest.", "r²SCAN can choose the wrong magnetic order, or give one to a crystal that really has none."], "caution": "Some of these results are doubtful; see the notes after them.", "values": {"neel_temperature_K": null, "mean_field_temperature_K": null, "curie_weiss_temperature_K": 10, "model_keeps_the_order": false, "magnon_bandwidth_meV": null, "mean_spins_with_what_they_induce_μB": {"Ir": 1.93}, "chief_couplings": [{"pair": "Ir–Ir", "distance_Å": 5.56, "neighbours": 2, "spins": "opposed", "J_meV": 2.89}, {"pair": "Ir–Ir", "distance_Å": 5.64, "neighbours": 2, "spins": "opposed", "J_meV": -6.58}, {"pair": "Ir–Ir", "distance_Å": 5.64, "neighbours": 4, "spins": "parallel", "J_meV": 2.15}, {"pair": "Ir–Ir", "distance_Å": 6.49, "neighbours": 4, "spins": "opposed", "J_meV": 0.88}, {"pair": "Ir–Ir", "distance_Å": 6.49, "neighbours": 2, "spins": "parallel", "J_meV": -0.65}, {"pair": "Ir–Ir", "distance_Å": 9.13, "neighbours": 2, "spins": "opposed", "J_meV": -0.28}, {"pair": "Ir–Ir", "distance_Å": 9.13, "neighbours": 2, "spins": "parallel", "J_meV": 0.1}, {"pair": "Ir–Ir", "distance_Å": 9.13, "neighbours": 2, "spins": "opposed", "J_meV": -0.06}]}, "structure": {"cell": {"a": 9.233, "c": 11.125}, "sites": [["Na", "6a", 0, 0, 0.25], ["Ca", "18e", 0.3552, 0, 0.25], ["Ir", "6b", 0, 0, 0], ["O", "36f", 0.0316, 0.1903, 0.3996]], "relaxed_in": "r²SCAN", "starting_structure": "a calculated one from the Materials Project"}, "ground_state": {"method": "r²SCAN", "program": "dft", "energy_above_hull_meV_per_atom": 0, "magnetic_order": "antiferromagnetic"}, "notes_on_the_results": {"notes": ["In this calculation it is an insulator, with a gap of 0.31 eV. That is judged on a k-mesh, between whose points so narrow a gap may close. The moment on O (0.20 μB) counts as induced, and not as a spin. Induced moments are by Hirshfeld's partitioning.", "All of one atom's couplings add up to: Ir +11.7 meV. In such a sum each counts as positive where it favours this order. The model fades them out between 7 and 14 Å, and each sum is of the faded ones, though the chief couplings are given whole. Pairs that the crystal's symmetry relates have different couplings in this order, which no Heisenberg model on a rigid lattice would give. One cause may be that the order strains the cell, so that the pairs' lengths differ from those listed by up to 0.07 Å. The couplings are therefore averaged, and then add up to: Ir −7.86 meV. In the model, parallel spins lie 5.3 meV per spin below this order, with the structure held.", "Cooled in UppASD, the model ends in a spiral or canted state, 7.8 meV per spin below this order. In that state the Ir–Ir pairs at 5.56 Å that are opposed in this order have a mean cosine of +0.86, and the Ir–Ir pairs at 5.64 Å that are parallel in this order have a mean cosine of −0.65. That is for the averaged couplings. With those that were calculated, a small turn lowers this order's energy markedly, so a canted state or another order may lie lower.", "In a classical Monte Carlo (UppASD) the cooled state orders at 15 K, against 29 K in mean field. Since that state isn't the collinear order that was calculated, neither of its temperatures is given as a value. Couplings from small turns may not hold so far from the calculated order, so they suggest only that turning some spins would lower it.", "The response is on a k-mesh of 54 points, with a smearing of 0.05 eV.", "The remaining notes are on the crystal's structure and ground state.", "The gap with spin–orbit coupling isn't given, since it didn't pass our checks.", "In its magnetic order, a distortion strains the crystal by up to 1.1% and shifts atoms by up to 0.05 Å, which is averaged out in the structure that is given.", "Without a U, the gap in r²SCAN of a compound with moments on an open d shell can be several times too narrow.", "By the formula's charges, its Ir has four 5d electrons, and in an octahedron spin–orbit coupling usually leaves such an ion with no moment (J = 0). So the real crystal may well have no moments on Ir, and no order of them. In our tests K₂OsBr₆ and Ba₂YIrO₆ kept their moments even with the coupling, though both are really non-magnetic (Warzanowski et al., doi:10.1103/PhysRevB.108.125120, 2023; and Hammerath et al., arXiv:1707.06027, 2017)."]}, "run_times": {"this_property": ["r²SCAN single point (44 atoms, 24 k-points, spin-polarised, light settings): 20 s on 16 vCPUs (Intel Xeon).", "r²SCAN single point with exchange couplings (44 atoms, 54 k-points, spin-polarised): 3.1 min on 16 vCPUs (Intel Xeon).", "UppASD, classical Heisenberg Monte Carlo temperature scan with the model's ground state (4 spins and 128 couplings per cell, supercells of some thousands of spins): 2.7 min on 2 vCPUs (AMD EPYC).", "Together these used 61 vCPU-minutes."]}}